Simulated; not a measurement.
{"formula": "NaLiRuO3", "space_group": "C2/m", "property": "electric field gradients and quadrupole couplings", "method": {"name": "r²SCAN", "program": "dft", "known_error": "In our tests on 74 crystals, none a known magnet or with a U, 83 quadrupole couplings lay typically 10% from the measured ones, but small ones can be far off, and in four salts with nearly degenerate d orbitals Fe's Mössbauer splittings were mostly 1.6 to 3 times too large."}, "notes": ["The gradients are for atoms at rest. Vzz is the tensor's principal value of largest size. A coupling is the size of eQVzz/h, for the isotope's tabulated quadrupole moment Q (Stone, IAEA, INDC(NDS)-0833, 2021). A site's number counts its element's sites in the structure's order.", "The gradients are those of the magnetic state, whose order, uneven filling of the orbitals or slight distortion can give a site a gradient or an asymmetry that the structure's symmetry forbids. Where it makes a site's atoms differ, the largest is given. An NQR line leaves out the hyperfine field of that order, which would split it.", "The remaining notes are on the crystal's structure and ground state.", "r²SCAN can choose the wrong magnetic order, or give one to a crystal that really has none."], "caution": "Some of these results are doubtful; see the notes after them.", "structure": {"cell": {"a": 5.217, "b": 9.211, "c": 5.326, "beta": 107.59}, "sites": [["Na", "4g", 0, 0.3419, 0], ["Li", "2a", 0, 0, 0], ["Li", "2d", 0, 0.5, 0.5], ["Ru", "4h", 0, 0.1651, 0.5], ["O", "4i", 0.2027, 0, 0.7221], ["O", "8j", 0.2487, 0.329, 0.7081]], "relaxed_in": "r²SCAN", "starting_structure": "a calculated one, made by putting other elements into a structure from the Materials Project or the Crystallography Open Database and relaxing it with the learned potential PET-OMat"}, "values": {"sites": {"Na": {"Vzz_1e21_V_per_m2": -0.5, "asymmetry": 0.21, "Vzz_axis": "at 47° to its shortest bond (to O)", "isotope": "23Na", "quadrupole_coupling_size_MHz": 1.25, "highest_NQR_line_MHz": 0.627}, "Li1": {"Vzz_1e21_V_per_m2": -0.21, "asymmetry": 0.16, "isotope": "7Li", "quadrupole_coupling_size_MHz": 0.206, "highest_NQR_line_MHz": 0.103}, "Li2": {"Vzz_1e21_V_per_m2": 0.086, "asymmetry": 0.23, "isotope": "7Li", "quadrupole_coupling_size_MHz": 0.083, "highest_NQR_line_MHz": 0.042}, "Ru": {"Vzz_1e21_V_per_m2": 8.66, "asymmetry": 0.0, "isotope": "101Ru", "quadrupole_coupling_size_MHz": 96.3, "highest_NQR_line_MHz": 28.9}, "O1": {"Vzz_1e21_V_per_m2": -5.08, "asymmetry": 0.93, "isotope": "17O", "quadrupole_coupling_size_MHz": 3.14, "highest_NQR_line_MHz": 0.841}, "O2": {"Vzz_1e21_V_per_m2": -5.31, "asymmetry": 0.56, "isotope": "17O", "quadrupole_coupling_size_MHz": 3.29, "highest_NQR_line_MHz": 0.936}}}, "ground_state": {"method": "r²SCAN", "program": "dft", "energy_above_hull_meV_per_atom": 6, "magnetic_order": "antiferromagnetic"}, "notes_on_the_results": {"notes": ["Where the asymmetry is near 1, Vzz's sign and axis say little.", "The remaining notes are on the crystal's structure and ground state.", "Without a U, the gap in r²SCAN of a compound with moments on an open d shell can be several times too narrow.", "The ground state leaves out spin–orbit coupling, which is strong on Ru, and can change or remove the moments, and with them the order and any gap."]}, "run_times": {"this_property": ["r²SCAN single point with electric field gradients (24 atoms, 144 k-points, spin-polarised): 33 s on 16 vCPUs (Intel Xeon)."]}}